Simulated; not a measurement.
{"formula": "Rb2K2OAt2", "space_group": "I4/mmm", "property": "refractive index and optical absorption", "method": {"name": "r²SCAN+rVV10 by independent particles, moved to HSE06's gap, without excitons, local fields, phonons or spin–orbit coupling", "program": "dft", "known_error": "In our tests on 54 crystals with direct gaps over 1.2 eV, it missed the refractive index measured below the gap by 3% on average, while Abbe numbers were about a quarter too high, and absorption near the edge was often only half the measured."}, "notes": ["If p, d or f levels of At form a band edge, spin–orbit coupling mixes them, which can brighten a weak or forbidden transition, though not one that parity forbids.", "The onsets share the error of HSE06's gap. In our tests on 150 semiconductors to which it gave 1 to 4 eV, HSE06 missed the measured gap by 0.3 eV on average, and was up to about 1 eV too narrow in ionic ones.", "The remaining notes are on the crystal's structure and ground state.", "Nearly all the compounds of At from which the hull is built are copies of like elements' compounds, so a missing competing phase is likelier than usual.", "Spin–orbit coupling, left out unless a result names it, is strong in At. In our r²SCAN tests it raised four astatides' formation energies by 0.2 eV per At atom, lowered KAtF₄'s by as much, and narrowed the astatides' gaps by up to 0.9 eV.", "The gap in r²SCAN+rVV10 is typically 20 to 30% too narrow, by our tests."], "caution": "Some of these results are doubtful; see the notes after them.", "values": {"refractive_index_at_long_wavelengths": 1.78, "electronic_permittivity": 3.17, "refractive_index_at_589_nm": 1.87, "refractive_index_at_589_nm_by_polarisation": {"across c": 1.85, "along c": 1.92}, "birefringence_at_long_wavelengths": 0.039, "birefringence_at_589_nm": 0.063, "abbe_number": null, "onset_of_direct_absorption_at_1_per_μm_eV": 2.23, "onset_above_band_gap_eV": 0.2, "onset_of_direct_absorption_at_10_per_μm_eV": 4.6, "direct_absorption_at_589_nm_per_μm": 0.5, "efficiency_of_an_ideal_solar_cell_0.5_μm_thick_by_direct_absorption_percent": 15.5}, "structure": {"cell": {"a": 5.357, "c": 18.272}, "sites": [["Rb", "4e", 0, 0, 0.1469], ["K", "4c", 0, 0.5, 0], ["O", "2a", 0, 0, 0], ["At", "4e", 0, 0, 0.3566]], "relaxed_in": "r²SCAN+rVV10", "starting_structure": "a guess, made by putting other elements into another crystal's structure, with its cell estimated from like compounds, by learned potentials and a fit to DFT's volumes"}, "ground_state": {"method": "r²SCAN+rVV10", "program": "dft", "energy_above_hull_meV_per_atom": 0, "magnetic_order": "none"}, "notes_on_the_results": {"notes": ["Every transition is moved up by 0.76 eV, which makes the least direct gap 2.02 eV, as in HSE06. That is also its band gap.", "The transition across r²SCAN+rVV10's least direct gap, at Γ, is weak: its Kane energy 2|p|²/m is 0.32 eV, as a mean over polarisations (0.49 across c and 0.00 along c). That is summed over the 2 transitions within about 0.03 eV of the lowest. The first transition at that point whose mean Kane energy is 1 eV or more lies 2.75 eV higher.", "The polarisations' onsets lie close together: their spread, from where one reaches 1 per μm to where all do, is 0.03 eV.", "Up to 9 eV, the mean ε₂, smoothed by 0.1 eV, has peaks of 5.8 at 7.1 eV and 4.2 at 7.7 eV.", "Light of 589 nm lies above the direct gap, so the index there is the real part of a complex one, which we haven't tested and which can change fast with the wavelength. The mean index rises by 0.0191 from 656 to 486 nm, for an Abbe number of 45.7, which doesn't count, since the crystal absorbs at or near those wavelengths.", "Sunlight (AM1.5G) offers 14.0 mA/cm² above the band gap of 2.02 eV, of which a film 500 nm thick on a mirror, with no reflection at its front, absorbs 9.8. With only the radiative loss of a perfect absorber with that gap, a film's efficiency would be 15.5%."]}, "run_times": {"this_property": ["HSE06 single point with band energies (7 atoms, 75 k-points, bands at 4 k-points): 41 s on 16 vCPUs (Intel Xeon).", "r²SCAN+rVV10 single point with independent-particle optics, 2 runs (7 atoms, 64 k-points): 29 s (1 k-point for the optics, 13 empty bands) and 2.0 min (45 empty bands, k·p interpolation between the k-points) on 4 vCPUs (Intel Xeon).", "Together these used 21 vCPU-minutes."]}}